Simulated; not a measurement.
{"formula": "Sc4CuZn2Ga", "space_group": "R-3m", "property": "relaxed structure and formation energy", "method": {"name": "r²SCAN", "program": "dft", "known_error": "On alloys and other crystals with few anions or none in our tests, it missed measured formation enthalpies by 0.05 eV per atom and volumes by 1.5% on average. Its competing phases and elements may have used any of our builds. Put on one zero, their energies agreed within 0.13 meV per atom in nine of ten, but about one magnetic run in fifty ended in another state."}, "notes": ["A learned potential took the relaxation's first steps, and DFT finished it. No distortion of lower symmetry was looked for, except any that an order of spins or orbitals brings, so the crystal may be unstable against one.", "The hull is built from a list of measured and predicted phases of these elements, in the same method. Most of those were relaxed by a learned potential and then loosely by DFT, which in a few left the potential's cell as it was.", "In our tests the cohesive energies of 22 transition metals missed by 0.4 eV per atom on average, and a compound carries its elements' errors in proportion.", "The states at the Fermi level are averaged over about 0.1 eV.", "A label such as Sc1 counts that element's sites, in the structure's order.", "The formation energy is relative to hcp Sc (ferromagnetic in r²SCAN, unlike the real metal; the moments lower that metal by about 40 meV per Sc atom), fcc Cu, hcp Zn and α-Ga.", "Our list of phases has no other structure of this formula, so none was compared."], "values": {"formation_energy_eV_per_atom": -0.442, "energy_above_hull_meV_per_atom": 11, "cohesive_energy_eV_per_atom": 3.67, "band_gap_eV": 0.0, "states_at_fermi_level_per_eV_per_atom": 0.66, "unenhanced_sommerfeld_coefficient_mJ_per_K2_per_mol_of_atoms": 1.55, "density_g_per_cm3": 5.08, "volume_Å3_per_atom": 18.14, "magnetic_order": "none", "dimensions_of_bonding": 3, "is_polar": false, "nearest_neighbours_Å": {"Sc–Cu": 2.81, "Sc–Zn": 2.81, "Sc–Ga": 2.88}, "neighbours": {"Sc1": "1 Cu at 2.81 Å, 4 Zn (3 at 2.85 and 1 at 2.93 Å), 3 Ga at 2.88 Å and 6 Sc (3 at 3.31 and 3 at 3.37 Å)", "Sc2": "4 Zn (1 at 2.81 and 3 at 2.88 Å), 3 Cu at 2.85 Å, 1 Ga at 2.91 Å and 6 Sc (3 at 3.26 and 3 at 3.31 Å)", "Cu": "8 Sc (2 at 2.81 and 6 at 2.85 Å) and 6 Zn at 3.30 Å", "Zn": "8 Sc at 2.81 to 2.93 Å, 3 Cu at 3.30 Å and 3 Ga at 3.32 Å", "Ga": "8 Sc (6 at 2.88 and 2 at 2.91 Å) and 6 Zn at 3.32 Å"}, "lowest_mixture_of_other_formulas": [{"formula": "ScZn", "space_group": "Pm-3m", "share_of_atoms": 0.5, "formation_energy_eV_per_atom": -0.407, "structure_is_from": "the Materials Project"}, {"formula": "Sc3Ga2", "space_group": "I4/mcm", "share_of_atoms": 0.208, "formation_energy_eV_per_atom": -0.643, "structure_is_from": "the Materials Project"}, {"formula": "ScCu", "space_group": "Pm-3m", "share_of_atoms": 0.167, "formation_energy_eV_per_atom": -0.27, "structure_is_from": "the Materials Project"}, {"formula": "ScCuGa", "space_group": "Imm2", "share_of_atoms": 0.125, "formation_energy_eV_per_atom": -0.561, "structure_is_from": "Alexandria"}], "energy_above_that_mixture_meV_per_atom": 11}, "structure": {"cell": {"a": 4.682, "c": 22.934}, "sites": [["Sc", "6c", 0, 0, 0.1227], ["Sc", "6c", 0, 0, 0.373], ["Cu", "3a", 0, 0, 0], ["Zn", "6c", 0, 0, 0.2504], ["Ga", "3b", 0, 0, 0.5]], "relaxed_in": "r²SCAN", "before_relaxation": {"source": "a calculated one from the Alexandria database", "space_group": "R-3m", "cell": {"a": 4.712, "c": 23.085}, "sites": [["Sc", "6c", 0, 0, 0.1232], ["Sc", "6c", 0, 0, 0.3734], ["Cu", "3a", 0, 0, 0], ["Zn", "6c", 0, 0, 0.2503], ["Ga", "3b", 0, 0, 0.5]]}}, "notes_on_the_results": {"notes": ["No lower state came from starting with parallel or opposed spins."]}, "run_times": {"relaxation_and_ground_state": ["The learned potential PET-MAD, first guess at the structure, which DFT may not use (8 atoms): 11 s on 4 vCPUs (Intel Xeon).", "r²SCAN single point, 11 runs: from 7 s (8 atoms, 256 k-points, light settings) to 37 s (16 atoms, 128 k-points, spin-polarised, light settings) on 4 vCPUs (AMD EPYC), summing to 3.4 min.", "r²SCAN relaxation (8 atoms, 256 k-points, 5 steps): 17 s on 4 vCPUs (AMD EPYC).", "r²SCAN single point with band energies (8 atoms, 338 k-points, bands at 154 k-points): 26 s on 4 vCPUs (AMD EPYC).", "Together these used 17 vCPU-minutes."]}}